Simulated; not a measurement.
{"formula": "SrGaIrO6", "space_group": "P312", "property": "dielectric response", "method": {"name": "PBEsol+U (U = 2.5 eV on Ir) perturbation theory, at 0 K", "program": "dft", "known_error": "In our tests of PBEsol on magnetic insulators, nearly all with a U, the electronic permittivity was typically 17% above the measured one (17 crystals, whose mean errors ran from 5 to 40%), and the static one typically 15% off, mostly too high, and at worst by about 43% (19, many measured at room temperature), but no tested crystal had a moment on a 4d or 5d metal."}, "notes": ["HSE06, or a U, can also open a gap in a crystal that is really a metal, and an insulator's response then doesn't apply to it.", "The remaining notes are on the crystal's structure and ground state.", "Without a U, r²SCAN can turn an insulating oxide or halide with moments into a metal.", "The magnetic orders were compared without spin–orbit coupling, which is strong on Ir, and can change which is lowest.", "r²SCAN can give a metal moments that are too large, or that the real one lacks, and can choose the wrong order."], "caution": "Some of these results are doubtful; see the notes after them.", "structure": {"cell": {"a": 5.145, "c": 5.359}, "sites": [["Sr", "1a", 0, 0, 0], ["Ga", "1d", "1/3", "2/3", 0.5], ["Ir", "1f", "2/3", "1/3", 0.5], ["O", "6l", 0.3834, 0.0111, 0.699]], "relaxed_in": "r²SCAN", "starting_structure": "a calculated one from the Alexandria database"}, "values": {"static_permittivity": null, "electronic_permittivity": null, "ionic_permittivity": null, "refractive_index": null, "principal_refractive_indices": null, "birefringence": null, "reflectance_below_the_gap": null, "electronic_polarisability_Å3_per_formula_unit": null, "static_permittivity_tensor": null, "electronic_permittivity_tensor": null, "born_charges_e": null, "infrared_active_frequencies_cm-1": null, "permittivity_that_each_adds": null, "other_optical_frequencies_cm-1": null, "highest_polar_longitudinal_frequency_cm-1": null}, "ground_state": {"method": "r²SCAN", "program": "dft", "energy_above_hull_meV_per_atom": 76, "magnetic_order": "antiferromagnetic", "kind_of_order_is_decided_in_this_method": false}, "notes_on_the_results": {"notes": ["No permittivity is given. In r²SCAN the gap is under 0.3 eV, so the crystal was relaxed again in PBEsol+U, with a U of 2.5 eV on Ir. These results are for that crystal, and the structure that is given is the one from which it began. The new cell is 0.6% smaller. In PBEsol+U the crystal has no gap, so it screens a steady field completely.", "The crystal has no gap in r²SCAN, and a separate run found one of 0.82 eV in HSE06. That gap is without spin–orbit coupling, which could narrow or close it.", "The remaining notes are on the crystal's structure and ground state.", "The magnetic order is undecided, since the states that were compared may fill their orbitals differently.", "In its magnetic order, a distortion strains the crystal by up to 0.7% and shifts atoms by up to 0.02 Å, which is averaged out in the structure that is given."]}, "run_times": {"this_property": ["PBEsol+U single point, 12 runs (18 atoms, spin-polarised): from 9 s to 21 s (both of those: 36 k-points) on 4 vCPUs, summing to 3.0 min.", "PBEsol+U single point (18 atoms, 360 k-points, spin-polarised): 38 s on 16 vCPUs (Intel Xeon).", "PBEsol+U search for the lowest filling of the orbitals, 2 runs (18 atoms, 12 k-points, spin-polarised, light settings): 9 to 57 s each on 4 vCPUs (Intel Xeon).", "PBEsol+U relaxation (18 atoms, 180 k-points, spin-polarised, 6 steps): 32 s on 16 vCPUs (Intel Xeon).", "PBEsol+U single point with band energies (18 atoms, 360 k-points, bands at 287 k-points, spin-polarised): 79 s on 16 vCPUs (AMD EPYC).", "Together these used 56 vCPU-minutes."]}}